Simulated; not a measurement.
{"title": "On chlorinated monoclinic HfO₂(-111), with 9.2 Cl per nm², one Hf atom takes 2 H in exchange for the surface's halide", "sort": "ligand exchange", "process": "A model of a step in thermal atomic layer etching. Materials and reagents are varied systematically, so this pair needn't be a known or workable etch.", "surface": "chlorinated monoclinic HfO₂(-111), with 9.2 Cl per nm². The reacting atom is one of the top Hf atoms, chosen for its bonds to Cl. As prepared it has 4 O and 3 Cl as neighbours, of which no Cl is terminal. But the starting surface here is a rebuilt form that a search found, 0.76 eV below the prepared one in r²SCAN+rVV10, in which the Hf atom has already come out onto the surface, 3.2 Å from its site, and has 5 Cl and 1 O as neighbours. Some O and Cl have also changed sites.", "notation": "Each energy is that of its equation's right side less the left, so it's negative where energy is released. What isn't in square brackets is a gas.", "series": [{"series": "On chlorides, heavier halides and chlorinated surfaces, a metal atom takes 2 H in exchange for the surface's halide", "what_changes": "the surface", "here": "chlorinated monoclinic HfO₂(-111), with 9.2 Cl per nm²"}, {"series": "On surfaces of HfO₂ that end in a halide, a metal atom takes 2 H in exchange for the surface's halide", "what_changes": "the face or the site", "here": "chlorinated monoclinic HfO₂(-111), with 9.2 Cl per nm²"}, {"series": "On chlorinated monoclinic HfO₂(-111), with 9.2 Cl per nm², one Hf atom takes 2 of an anionic ligand in exchange for the surface's halide", "what_changes": "the ligand", "here": "H"}, {"series": "On chlorinated monoclinic HfO₂(-111), with 9.2 Cl per nm², one Hf atom takes one H after another", "what_changes": "their number", "here": 2}], "method": {"slab": "The slab was cut from the bulk crystal, with 3 trilayers, of which the lowest is held. Some of the top layer's O were each exchanged for two Cl, at places that were sought with the learned potential PET-MAD and ranked in r²SCAN+rVV10. Its back has the same ending, which is held too. For this record DFT relaxed all but the 42 held atoms of the slab's 120 (Hf₃₆O₆₀Cl₂₄), in a periodic cell of 11.87 by 12.09 Å at 114° (1.31 nm²) that is 30 Å high.", "dft": "Plane-wave PAW DFT in our DFT code, with a cutoff of 570 eV (around which the plane waves fade out), the Γ point alone, Gaussian smearing of 0.02 eV and a dipole correction. Each gas is one molecule in a box, at the same cutoff. Structures were converged on r²SCAN+rVV10's own forces, to 0.03 eV/Å unless a doubt says otherwise, by our optimiser, in which a learned potential only chooses the next point. Each energy is then a single point with a search for lower electronic states, magnetic ones included. The values in HSE06-D3(BJ), rev-vdW-DF2, RPBE and ωB97M-V are such single points on r²SCAN+rVV10's structures, and not those methods' own minima or saddles. RPBE has no dispersion term, so can put a state that dispersion binds, as it does a large adsorbed molecule, far too high.", "search": "Each changed surface was searched with the potential PET-MAD-S 1.6, learned from r²SCAN without spin, with D3(BJ) added, in 288 to 528 relaxations from random starts, short hot dynamics, ligands placed anew and hops of anions. Only forms in which every ligand is whole and bonded to the reacting atom, and no other metal atom has moved by over 1.6 Å, were counted. Those counts include a deeper search, from new starts and with more moves of anions, for the starting surface, the surface with 1 H on its Hf atom and 1 Cl fewer, the surface with 2 H on its Hf atom and 2 Cl fewer and the surface without its Hf atom and 4 Cl. The prepared surface stays the start unless DFT puts another form over 0.1 eV lower. The vacancy was also searched without the limit on moves, which gained 0.1 eV at most. More starts were then made from these states' forms and their relatives' (with other ligands, or more or fewer, on this slab or a like one), and most were first relaxed and ranked with a second learned potential. Such a start led DFT to the given form of [the starting surface], [the surface with 1 H on its Hf atom and 1 Cl fewer] and [the surface with 2 H on its Hf atom and 2 Cl fewer]. This record's counts and times leave out that ranking, and the starts that weren't kept. Molecules' shapes and spins were searched with the learned potential OrbMol-v2. DFT relaxed the lowest one or few of each, and its own lowest is given. A lower form may exist."}, "known_errors": ["This sort missed our check against the temperatures at which chlorosilanes and TiCl₄ begin to etch fluoride powders, which tests only an order. Over 17 cases, the energy of an atom's whole removal from one flat face in r²SCAN+rVV10 put 28 of 38 like pairs (74%) in the measured order, where the mark was 75% and chance gives 50%. Those cases rest on seven slabs, and no other ligand or sort of surface was tested.", "A search with twice the effort and another seed led DFT to a form of one of the changed surfaces over 0.1 eV lower in 11 of 46 repeated cases (by up to 1.33 eV). Those repeats were made without any deeper search. On halides, slabs with 1.5 to 2.1 times the atoms changed 12 cases' energies by 0.076 eV on average (2.1% of their mean size), and by at most 0.22. VASP, on the same structures and where it found the same total moments, changed 26 cases' energies by 0.035 eV on average (1.3% of their mean size), and by at most 0.18. A finer k-mesh changed 24 cases' energies by 0.007 eV on average (0.2% of their mean size), and by at most 0.08.", "With two or more ligands on the atom, one search alone can miss a far lower form. ", "Molecules and crystals passed our check of the changes between like cases, against measured or tabulated enthalpies, which include the vibrations that these energies lack. r²SCAN+rVV10's mean errors, with their shares of the enthalpies' mean size, were 0.17 eV (5%) for 19 sublimations of halides, 0.10 eV (9%) for 13 gaseous dimers and adducts, 0.31 eV (33%) for 9 gas reactions that each exchange two to four F for Cl (half of it from InF₃ alone) and 0.33 eV (35%) for 4 reactions that form gaseous acetylacetonates. In the first two groups its values mostly lie above the enthalpies. On r²SCAN+rVV10's structures the four shares were 4, 8, 50 and 52% in HSE06-D3(BJ); 11, 10, 39 and 46% in rev-vdW-DF2; 43, 42, 41 and 53% in RPBE; 4, 5, 35 and 24% in ωB97M-V.", "Energies are electronic ones, extrapolated to no smearing, with no zero-point, thermal or entropy terms and no spin–orbit coupling. They hold for this slab and coverage, and the slab's size wasn't varied for this case.", "These are differences between minima. No barrier was calculated, nor any decomposition of the ligands, and each gas is the one written molecule, though some would condense or form larger ones."], "doubts": ["Its Cl are crowded, as close as about 3 Å, so taking one off also releases strain."], "values": [{"quantity": "energy to take up the last ligand from its acid", "definition": "[the surface with 1 H on its Hf atom and 1 Cl fewer] + H₂ → [the surface with 2 H on its Hf atom and 2 Cl fewer] + HCl", "eV": {"r²SCAN+rVV10": 1.31, "HSE06-D3(BJ)": 1.25, "rev-vdW-DF2": 1.15, "ωB97M-V": 1.27}}, {"quantity": "energy for the atom to leave with its ligands", "definition": "[the surface with 2 H on its Hf atom and 2 Cl fewer] → [the surface without its Hf atom and 4 Cl] + HfH₂Cl₂", "eV": {"r²SCAN+rVV10": 4.25, "HSE06-D3(BJ)": 4.48, "rev-vdW-DF2": 3.65, "ωB97M-V": 4.3}}, {"quantity": "energy for the atom to leave as its plain halide", "definition": "[the starting surface] → [the surface without its Hf atom and 4 Cl] + HfCl₄", "eV": {"r²SCAN+rVV10": 2.27, "HSE06-D3(BJ)": 2.53, "rev-vdW-DF2": 1.85, "RPBE": 0.02, "ωB97M-V": 2.51}, "agreement": "The 4 methods with dispersion agree on the sign, and span 0.68 eV, or 30% of r²SCAN+rVV10's value."}, {"quantity": "energy of the whole removal from this site", "definition": "[the starting surface] + 2 H₂ → [the surface without its Hf atom and 4 Cl] + HfH₂Cl₂ + 2 HCl", "eV": {"r²SCAN+rVV10": 6.51, "HSE06-D3(BJ)": 6.5, "rev-vdW-DF2": 5.94, "RPBE": 3.84, "ωB97M-V": 6.43}, "agreement": "The 4 methods with dispersion agree on the sign, and span 0.57 eV, or 9% of r²SCAN+rVV10's value. RPBE, without dispersion, has the same sign as r²SCAN+rVV10."}], "notes": ["With 1 H, 1 H lies under the surface, and no way there was calculated. So that state's energy isn't that of binding on top.", "With 1 H, 2 of the surface's own O have changed site. That state's energy includes this, on which the methods can differ much.", "With 1 H, the Hf atom has sunk back towards the slab, which undoes part of the rebuilding.", "In the search for the surface with 2 H on its Hf atom and 2 Cl fewer, the learned potential met a form 0.59 eV below the given one, in which a ligand broke up or bonded to another atom than a metal's, and which DFT didn't calculate. That potential is unreliable where electrons pass to such a metal: it put a hydride on ZrF₄ 2.2 eV lower with its H moved to an F, which in r²SCAN+rVV10 is 2.7 eV higher.", "With 2 H, a form with a ligand on a neighbouring atom may lie lower.", "With 2 H, 1 H lies under the surface, and no way there was calculated. So that state's energy isn't that of binding on top.", "With 2 H, 1 of the surface's own O has changed site. That state's energy includes this, on which the methods can differ much.", "With 2 H, the Hf atom has sunk back towards the slab, which undoes part of the rebuilding.", "Around the vacancy, 1 of the surface's own O has changed site. That state's energy includes this, on which the methods can differ much."], "states": {"about": "All of these are r²SCAN+rVV10's, unless a key names another method. An atom's number is its place in the cell, and a bonded neighbour is any atom within about 1.3 times the sum of the covalent radii. A slab's gap and edges are those of the whole thin slab at its k-points, surface states and underside included, so they aren't the material's own. Where a molecule has no bound empty level, its LUMO is a state of its box. The dipole is the whole cell's, and is positive where its positive end is on top. Numbers differ from state to state. Positions are those of the reacting atom, its ligands and their bonded neighbours, or of the atoms around a vacancy, with the vacuum along +z.", "each": [{"state": "the starting surface", "formula": "Hf₃₆O₆₀Cl₂₄", "other_starts_relaxed_by_dft_lie_higher_by_eV": [0.72, 0.72, 0.75, 0.76], "bonded_neighbours_Å": {"Hf107": "O104 2.06, Cl109 2.29, Cl110 2.34, Cl120 2.50, Cl114 2.52, Cl116 2.86"}, "bonds_that_tie_it_to_the_surface_Å": {"Hf107": [2.06, 2.5, 2.52, 2.86]}, "bader_charges_e": {"Hf107": 2.5}, "gap_eV": {"r²SCAN+rVV10": 3.55, "HSE06-D3(BJ)": 4.51}, "band_edges_from_the_vacuum_eV": {"r²SCAN+rVV10": {"highest_filled": -7.9, "lowest_empty": -4.36}, "HSE06-D3(BJ)": {"highest_filled": -8.5, "lowest_empty": -4.0}}, "dipole_e_Å": -0.1, "positions_Å": "O104 6.71 9.08 15.71; Hf107 6.29 8.54 17.65; Cl109 7.94 8.76 19.23; Cl110 4.61 7.65 19.00; Cl114 7.03 6.25 16.92; Cl116 3.93 8.69 16.04; Cl120 5.54 10.93 17.63"}, {"state": "the surface with 1 H on its Hf atom and 1 Cl fewer", "formula": "Hf₃₆HO₆₀Cl₂₃", "other_starts_relaxed_by_dft_lie_higher_by_eV": [0.59, 0.6, 0.61, 0.72, 0.74], "bonded_neighbours_Å": {"Hf107": "O80 2.00, O104 2.04, O97 2.11, O84 2.15, H120 2.02, Cl113 2.52, Cl115 2.57"}, "bonds_that_tie_it_to_the_surface_Å": {"Hf107": [2.0, 2.04, 2.11, 2.15, 2.52, 2.57]}, "ligands'_bonds_to_metal_atoms_Å": ["H: H120–Hf88 1.99, H120–Hf101 1.98, H120–Hf107 2.02"], "rise_from_its_starting_place_Å": -2.61, "bader_charges_e": {"Hf107": 2.64, "H120": -0.59}, "gap_eV": {"r²SCAN+rVV10": 3.56, "HSE06-D3(BJ)": 4.55}, "dipole_e_Å": -0.05}, {"state": "the surface with 2 H on its Hf atom and 2 Cl fewer", "formula": "Hf₃₆H₂O₆₀Cl₂₂", "other_starts_relaxed_by_dft_lie_higher_by_eV": [0.59, 0.59, 0.91, 0.98, 1.01, 1.29], "bonded_neighbours_Å": {"Hf107": "H119 1.95, H120 2.03, O80 1.95, O84 2.06, Cl112 2.53, Cl114 2.56, Cl109 2.58"}, "bonds_that_tie_it_to_the_surface_Å": {"Hf107": [1.95, 2.06, 2.53, 2.56, 2.58]}, "ligands'_bonds_to_metal_atoms_Å": ["H: H119–Hf95 2.27, H119–Hf100 2.14, H119–Hf107 1.95", "H: H120–Hf88 2.09, H120–Hf101 2.12, H120–Hf107 2.03"], "rise_from_its_starting_place_Å": -2.54, "bader_charges_e": {"Hf107": 2.49, "H119": -0.6, "H120": -0.61, "sum over the ligands": -1.21}, "gap_eV": {"r²SCAN+rVV10": 3.44, "HSE06-D3(BJ)": 4.38}, "band_edges_from_the_vacuum_eV": {"r²SCAN+rVV10": {"highest_filled": -7.9, "lowest_empty": -4.46}, "HSE06-D3(BJ)": {"highest_filled": -8.49, "lowest_empty": -4.11}}, "dipole_e_Å": -0.06, "positions_Å": "O80 6.05 6.55 13.66; O84 3.27 7.26 13.81; Hf88 2.14 9.06 14.38; Hf95 1.91 5.68 14.59; Hf100 4.53 3.20 14.94; Hf101 5.14 10.79 14.93; Hf107 4.86 7.09 15.11; Cl109 6.50 8.81 16.11; Cl112 6.50 5.88 16.60; Cl114 2.88 6.88 16.72; H119 4.13 5.30 14.89; H120 4.09 8.97 15.13"}, {"state": "H₂", "formula": "H₂", "bonded_neighbours_Å": {"H1": "H2 0.74"}, "bader_charges_e": {"H1": 0.0, "H2": 0.0}}, {"state": "HCl", "formula": "HCl", "bonded_neighbours_Å": {"H1": "Cl2 1.28"}, "bader_charges_e": {"H1": 0.29, "Cl2": -0.29}}, {"state": "the surface without its Hf atom and 4 Cl", "formula": "Hf₃₅O₆₀Cl₂₀", "other_starts_relaxed_by_dft_lie_higher_by_eV": [0.0, 0.34, 0.34, 0.5], "bonded_neighbours_Å": {"Cl115": "Hf94 2.48, Hf101 2.60", "O104": "Hf88 1.93, Hf101 1.98", "Hf101": "O104 1.98, O98 1.98, O77 2.00, O93 2.15, O87 2.29, Cl115 2.60", "Hf94": "O99 2.06, O85 2.11, O82 2.12, O93 2.16, O73 2.22, Cl115 2.48, Cl111 2.68", "Cl108": "Hf59 2.53, Hf89 2.55", "Cl109": "Hf95 2.54, Hf100 2.62", "Hf89": "O105 2.04, O80 2.05, O85 2.20, O83 2.25, O71 2.34, Cl114 2.38, Cl108 2.55", "Hf88": "O104 1.93, O84 2.08, O92 2.14, O79 2.20, O72 2.24, O87 2.26, Cl113 2.69"}, "gap_eV": {"r²SCAN+rVV10": 3.48, "HSE06-D3(BJ)": 4.45}, "dipole_e_Å": 0.34, "positions_Å": "Hf88 2.24 9.04 14.48; Hf89 7.80 5.41 14.71; Hf94 8.46 9.37 14.71; Hf101 5.12 10.62 14.81; O104 3.85 9.27 15.52; Cl108 5.81 6.82 13.96; Cl109 3.71 5.14 16.27; Cl115 6.57 9.03 16.29"}, {"state": "HfH₂Cl₂", "formula": "HfH₂Cl₂", "bonded_neighbours_Å": {"Hf1": "H3 1.82, H2 1.82, Cl4 2.30, Cl5 2.30"}, "bader_charges_e": {"Hf1": 2.28, "H2": -0.53, "H3": -0.53, "Cl4": -0.61, "Cl5": -0.61}, "homo_lumo_gap_eV": {"r²SCAN+rVV10": 4.75, "HSE06-D3(BJ)": 5.72}, "positions_Å": "Hf1 7.98 8.24 8.09; H2 8.07 9.43 6.72; H3 7.86 6.57 7.39; Cl4 9.93 8.38 9.29; Cl5 6.05 8.66 9.27"}, {"state": "HfCl₄", "formula": "HfCl₄", "bonded_neighbours_Å": {"Hf1": "Cl5 2.30, Cl4 2.30, Cl2 2.30, Cl3 2.30"}, "bader_charges_e": {"Hf1": 2.39, "Cl5": -0.6}}]}, "run_times": ["r²SCAN+rVV10 relaxation in our DFT code, with the learned potential PET-MAD choosing the steps, 30 runs (115 to 120 atoms): 49 to 221 s each on 16 vCPUs (AMD EPYC, AMD EPYC 9755, Intel Xeon).", "r²SCAN+rVV10 single point in our DFT code, with a search for lower electronic states, 30 runs (115 to 120 atoms): 109 to 413 s each on 16 vCPUs (AMD EPYC, AMD EPYC 9755, Intel Xeon).", "search for low forms with the learned potential PET-MAD and D3(BJ), 6 runs (115 to 120 atoms): 905 to 5,093 s each on 16 vCPUs (AMD EPYC, Intel Xeon).", "search for low forms with the learned potential PET-MAD and D3(BJ), 3 runs (115 to 120 atoms): 1,703 to 2,134 s each on 32 vCPUs (AMD EPYC, Intel Xeon).", "rev-vdW-DF2 single point in our DFT code, with a search for lower electronic states, 5 runs (115 to 120 atoms): 59 to 195 s each on 16 vCPUs (AMD EPYC, AMD EPYC 9755).", "RPBE single point in our DFT code, with a search for lower electronic states, 5 runs (115 to 120 atoms): 42 to 152 s each on 16 vCPUs (AMD EPYC, AMD EPYC 9755).", "HSE06-D3(BJ) single point in our DFT code, with a search for lower electronic states, 3 runs (120 atoms): 22 to 32 s each on one H100.", "ωB97M-V single point in our DFT code, with a search for lower electronic states, 3 runs (120 atoms): 64 to 77 s each on one H100.", "search for a molecule's low forms with the learned potential OrbMol-v2, 4 runs (2 to 5 atoms): 9 to 16 s each on 8 vCPUs (AMD EPYC, Intel Xeon).", "r²SCAN+rVV10 relaxation of a molecule in our DFT code, with the learned potential OrbMol-v2 choosing the steps, 4 runs (2 to 5 atoms): 10 to 23 s each on 16 vCPUs (AMD EPYC).", "r²SCAN+rVV10 single point of a molecule in our DFT code, with a search for lower electronic states, 4 runs (2 to 5 atoms): 37 to 233 s each on 8 vCPUs (AMD EPYC, Intel Xeon).", "rev-vdW-DF2 single point of a molecule in our DFT code, with a search for lower electronic states, 4 runs (2 to 5 atoms): 16 to 97 s each on 8 vCPUs (AMD EPYC, Intel Xeon).", "RPBE single point of a molecule in our DFT code, with a search for lower electronic states, 4 runs (2 to 5 atoms): 8 to 66 s each on 8 vCPUs (AMD EPYC, Intel Xeon).", "HSE06-D3(BJ) single point of a molecule in our DFT code, with a search for lower electronic states, 3 runs (2 to 5 atoms): 17 to 68 s each on 8 vCPUs (AMD EPYC).", "ωB97M-V single point of a molecule in our DFT code, with a search for lower electronic states, 2 runs (2 atoms): 60 to 71 s each on 8 vCPUs (AMD EPYC).", "HSE06-D3(BJ) single point in our DFT code, with a search for lower electronic states (115 atoms): 23 s on one H200.", "ωB97M-V single point in our DFT code, with a search for lower electronic states (115 atoms): 60 s on one H200.", "a run of our DFT code that needed more memory (5 atoms): 172 s on 8 vCPUs (Intel Xeon).", "ωB97M-V single point of a molecule in our DFT code, with a search for lower electronic states (5 atoms): 101 s on 16 vCPUs (AMD EPYC).", "HSE06-D3(BJ) single point of a molecule in our DFT code, with a search for lower electronic states (5 atoms): 12 s on one H100.", "ωB97M-V single point of a molecule in our DFT code, with a search for lower electronic states (5 atoms): 16 s on one H200.", "HSE06-D3(BJ) single point in our DFT code, with a search for lower electronic states (115 atoms): 547 s on 16 vCPUs (AMD EPYC).", "ωB97M-V single point in our DFT code, with a search for lower electronic states (115 atoms): 2,744 s on 16 vCPUs (AMD EPYC)."]}